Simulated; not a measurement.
{"formula": "Zr2SnC", "space_group": "P6_3/mmc", "property": "relaxed structure and ground state", "method": {"name": "r²SCAN0", "program": "dft", "in_general": "The crystal is relaxed with density functional theory in a plane-wave PAW code, using r²SCAN0, a hybrid of r²SCAN with a quarter of exact exchange, with spin. DFT starts from a learned potential's guess (PET-MAD or PET-OMat) where that lies near the starting structure, and from the starting structure too where the guess goes far. A few collinear magnetic orders are tried wherever a moment survives, and the relaxation keeps the starting symmetry unless such an order lowers it. All this is at 0 K, for perfectly ordered crystals, without zero-point energy, spin–orbit coupling, a Hubbard U or long-range dispersion forces. Here r²SCAN relaxes each crystal first and searches its magnetic orders. r²SCAN0 then relaxes it again on a coarser k-mesh, and its energy is corrected to the usual mesh by the change that r²SCAN shows between the two. In HSE06, where we tested it, that leaves an error of about 2 meV per atom in an insulator, and up to 20 in a metal. Where both functionals give a crystal no moments and a gap of over 0.15 eV, and r²SCAN shows that the coarser mesh displaces its structure, that is corrected in the same way."}, "notes": ["r²SCAN0 began from r²SCAN's result, and ran on a coarser k-mesh. Its energy is corrected to the usual mesh by the change that r²SCAN shows between the two, which in a metal leaves it uncertain by 5 to 20 meV per atom."], "values": {"volume_Å3_per_atom": 17.81, "density_g_per_cm3": 7.3, "formation_energy_eV_per_atom": -0.932, "band_gap_eV": 0.0, "magnetic_order": "none"}, "structure": {"cell": {"a": 3.351, "c": 14.653}, "sites": [["Zr", "4f", "1/3", "2/3", 0.5853], ["Sn", "2c", "1/3", "2/3", 0.25], ["C", "2a", 0, 0, 0]], "relaxed_in": "r²SCAN0", "starting_structure": "a calculated one from the Materials Project", "before_relaxation": {"space_group": "P6_3/mmc", "cell": {"a": 3.377, "c": 14.655}, "sites": [["Zr", "4f", "1/3", "2/3", 0.5849], ["Sn", "2c", "1/3", "2/3", 0.25], ["C", "2a", 0, 0, 0]]}}, "notes_on_the_results": {"notes": ["Relaxed Zr₂SnC: space group P6_3/mmc, 8 atoms in the primitive cell, 17.81 Å³ per atom, 7.30 g/cm³", "Neighbours: Zr has 3 C at 2.30 Å, 3 Sn at 3.09 Å and 9 Zr (3 at 3.16 and 6 at 3.35 Å). Sn has 6 Zr at 3.09 Å and 6 Sn at 3.35 Å [anticuboctahedron]. C has 6 Zr at 2.30 Å [CZr₆ octahedron, angles 87 to 93°].", "Formation energy: −0.932 eV per atom, from ω-Zr (space group P6/mmm; r²SCAN0 puts this form 18 meV per atom lower than hcp Zr), grey Sn (space group Fd-3m) and graphite (space group P6_3/mmc).", "Magnetism: no moments. No lower state with moments came from a search in r²SCAN.", "r²SCAN had relaxed the crystal to 18.08 Å³ per atom.", "Band gap (r²SCAN0): none, so it is a metal."]}, "run_times": {"this_calculation": ["r²SCAN single point, 7 runs (8 atoms): from 7 s (363 k-points, light settings) to 20 s (900 k-points) on 4 vCPUs (Intel Xeon), summing to 91 s.", "r²SCAN relaxation, 2 runs (8 atoms): 14 s (363 k-points, 5 steps) and 41 s (900 k-points, 4 steps) on 4 vCPUs (Intel Xeon).", "r²SCAN0 relaxation (8 atoms, 128 k-points, 5 steps): 2.4 min on 16 vCPUs (Intel Xeon).", "Together these used 48 vCPU-minutes."]}}